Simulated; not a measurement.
{"formula": "Cr2AlC", "space_group": "P6_3/mmc", "property": "dilute substitutional solute", "of": {"solute": "Nb"}, "method": {"name": "r²SCAN supercell, relaxed in a fixed cell and corrected for its strain", "program": "dft", "known_error": "In pure non-magnetic metals, plain r²SCAN missed 22 measured heats of solution by 0.13 eV on average and up to 0.5, 32 changes of volume by 0.6 Å³ and up to 3.8, with transition metals' the worst, and 18 bindings with a vacancy by 0.07 eV and up to 0.2, and all three heats at saturation were 0.3 to 0.7 eV too high; no compound was checked; no magnet was checked in this functional."}, "notes": ["Those differ slightly, which adds to the error of any difference between the runs, and can by itself fail a check.", "One atom of Nb took the place of one of Cr or Al or C in an antiferromagnetic supercell of 96 atoms that repeats every 9.9 Å, and the atoms were relaxed in the fixed cell. Each of three unlike sites was calculated.", "No site between the atoms was calculated. Each relaxation kept its starting symmetry, so a lower form with less would have been missed. Zero-point motion and the entropy of vibrations are left out.", "The remaining notes are on the crystal's structure and ground state.", "r²SCAN can give a metal moments that are too large, or that the real one lacks, and can choose the wrong order."], "caution": "The crystal's structure or ground state is in some doubt; see the notes after the results.", "structure": {"cell": {"a": 2.852, "c": 12.795}, "sites": [["Cr", "4f", "1/3", "2/3", 0.5857], ["Al", "2c", "1/3", "2/3", 0.25], ["C", "2a", 0, 0, 0]], "relaxed_in": "r²SCAN", "starting_structure": "a calculated one from the Materials Project"}, "values": {"replaces": "Cr", "heat_of_solution_from_its_element_eV": -0.31, "chemical_potential_of_the_replaced_atom_for_that_heat_from_its_element_eV": -0.06, "heat_of_solution_at_saturation_eV": 0.97, "change_of_volume_Å3_per_solute_atom": 6.9}, "ground_state": {"method": "r²SCAN", "program": "dft", "energy_above_hull_meV_per_atom": 0, "magnetic_order": "antiferromagnetic"}, "notes_on_the_results": {"notes": ["Its heat of solution on Cr is −0.31 eV, counted from bcc Nb (space group Im-3m), so dissolving it gives off heat. That is for the growth of the host that favours the solute most, with a chemical potential, counted from the element at 0 K, of −0.06 eV for Cr, in equilibrium with elemental C and solid CrAl (structure by analogy). It would be 0.52 eV on Al and 7.33 eV on C, in the growth that favours each. So those differences aren't site preferences. In a growth in which the host is poorest in Cr, the Nb prefers the site of Cr to that of Al by 0.95 eV. In a growth in which the host is poorest in Al, the Nb prefers the site of Cr to that of Al by 0.78 eV. In a growth in which the host is poorest in C, the Nb prefers the site of Cr to that of Al by 0.83 eV. At saturation the heat on Cr is 0.97 eV, with chemical potentials, counted from the elements at 0 K, of −1.28 eV for Nb and −0.06 eV for Cr, in equilibrium with elemental C, solid CrAl (structure by analogy) and solid Nb₆C₅ from the Materials Project. That heat depends on how stable solid CrAl really is, for which only a predicted structure was used. The higher that is, the less dissolves.", "Relaxing moves the nearest atoms: 3 C by 0.06 Å outwards on average. By the cell's stress and the host's bulk modulus, each atom of Nb would swell the crystal by 6.9 Å³, or 61% of a mean atom's volume. For the fixed cell's strain, 0.02 eV has been taken off its energy there. For so large a misfit, larger cells changed the heats by up to 0.2 eV in our tests. The Nb itself has next to no moment. The cell has a net moment of 1.28 μB.", "The remaining notes are on the crystal's structure and ground state.", "In its magnetic order, a distortion strains the crystal by up to 0.2% and shifts atoms by up to 0.04 Å, which is averaged out in the structure that is given."]}, "run_times": {"this_property": ["Choice of a supercell: 2 s on 16 vCPUs (Intel Xeon).", "r²SCAN single point, 9 runs (spin-polarised): from 21 s (16 atoms, 864 k-points) to 7.3 min (96 atoms, 144 k-points) on 16 vCPUs (AMD EPYC), summing to 18 min.", "r²SCAN single point, 2 runs (96 atoms, 144 k-points, spin-polarised): 6.7 to 9.4 min each on 32 vCPUs (AMD EPYC).", "r²SCAN relaxation in a fixed cell, 5 runs (96 atoms, 16 k-points, spin-polarised): from 2.5 min (6 steps) to 4.2 min (9 steps) on 16 vCPUs (AMD EPYC), summing to 16 min.", "r²SCAN relaxation in a fixed cell, with its SCF unconverged (96 atoms, 16 k-points, spin-polarised): 20 min on 16 vCPUs (AMD EPYC).", "r²SCAN relaxation in a fixed cell (96 atoms, 16 k-points, spin-polarised, 5 steps): 63 min on 32 vCPUs (AMD EPYC).", "r²SCAN single point (96 atoms, 16 k-points, spin-polarised): 7.6 min on 16 vCPUs (AMD EPYC).", "Together these used 58 vCPU-hours.", "Its runs, timed or not, include those on the perfect crystal, but not any shared ones behind its elements' energies and its competing phases."]}}